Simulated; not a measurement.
{"formula": "C14H34N12O12S4", "space_group": "P-1", "property": "electric field gradients and quadrupole couplings", "method": {"name": "r²SCAN+rVV10", "program": "dft", "known_error": "In our tests on 74 crystals, 83 quadrupole couplings of various elements lay typically 10% from the measured ones, and within 25% four times in five, though small ones can be far off."}, "notes": ["The gradients are for atoms at rest. Vzz is the tensor's principal value of largest size. A coupling is the size of eQVzz/h, for the isotope's tabulated quadrupole moment Q (Stone, IAEA, INDC(NDS)-0833, 2021). A site's number counts its element's sites in the structure's order.", "Our tests had no ²H, and no ¹⁴N in a molecule. Where water or a CH₃, NH₃ or NH₄ group turns, a measured coupling is an average, and can be far smaller.", "The remaining notes are on the crystal's structure and ground state.", "In a crystal of molecules, the gap in r²SCAN+rVV10 was typically 35 to 45% narrower than by G₀W₀ in our tests."], "values": {"sites": {"C1": {"Vzz_1e21_V_per_m2": 2.26, "asymmetry": 0.65}, "C2": {"Vzz_1e21_V_per_m2": 1.61, "asymmetry": 0.7}, "C3": {"Vzz_1e21_V_per_m2": 2.83, "asymmetry": 0.07}, "C4": {"Vzz_1e21_V_per_m2": 2.68, "asymmetry": 0.14}, "C5": {"Vzz_1e21_V_per_m2": 2.14, "asymmetry": 0.75}, "C6": {"Vzz_1e21_V_per_m2": 1.6, "asymmetry": 0.57}, "C7": {"Vzz_1e21_V_per_m2": 2.88, "asymmetry": 0.0}, "H1": {"Vzz_1e21_V_per_m2": 3.28, "asymmetry": 0.19, "isotope": "2H", "quadrupole_coupling_size_MHz": 0.227, "highest_NQR_line_MHz": 0.181}, "H2": {"Vzz_1e21_V_per_m2": 2.78, "asymmetry": 0.01, "isotope": "2H", "quadrupole_coupling_size_MHz": 0.192, "highest_NQR_line_MHz": 0.145}, "H3": {"Vzz_1e21_V_per_m2": 3.47, "asymmetry": 0.17, "isotope": "2H", "quadrupole_coupling_size_MHz": 0.24, "highest_NQR_line_MHz": 0.19}, "H4": {"Vzz_1e21_V_per_m2": 2.7, "asymmetry": 0.02, "isotope": "2H", "quadrupole_coupling_size_MHz": 0.187, "highest_NQR_line_MHz": 0.141}, "H5": {"Vzz_1e21_V_per_m2": 3.34, "asymmetry": 0.2, "isotope": "2H", "quadrupole_coupling_size_MHz": 0.231, "highest_NQR_line_MHz": 0.184}, "H6": {"Vzz_1e21_V_per_m2": 3.27, "asymmetry": 0.19, "isotope": "2H", "quadrupole_coupling_size_MHz": 0.226, "highest_NQR_line_MHz": 0.18}, "H7": {"Vzz_1e21_V_per_m2": 3.43, "asymmetry": 0.2, "isotope": "2H", "quadrupole_coupling_size_MHz": 0.237, "highest_NQR_line_MHz": 0.19}, "H8": {"Vzz_1e21_V_per_m2": 3.28, "asymmetry": 0.21, "isotope": "2H", "quadrupole_coupling_size_MHz": 0.227, "highest_NQR_line_MHz": 0.182}, "H9": {"Vzz_1e21_V_per_m2": 3.19, "asymmetry": 0.22, "isotope": "2H", "quadrupole_coupling_size_MHz": 0.221, "highest_NQR_line_MHz": 0.177}, "H10": {"Vzz_1e21_V_per_m2": 2.94, "asymmetry": 0.09, "isotope": "2H", "quadrupole_coupling_size_MHz": 0.203, "highest_NQR_line_MHz": 0.157}, "H11": {"Vzz_1e21_V_per_m2": 3.16, "asymmetry": 0.21, "isotope": "2H", "quadrupole_coupling_size_MHz": 0.219, "highest_NQR_line_MHz": 0.175}, "H12": {"Vzz_1e21_V_per_m2": 2.75, "asymmetry": 0.0, "isotope": "2H", "quadrupole_coupling_size_MHz": 0.19, "highest_NQR_line_MHz": 0.143}, "H13": {"Vzz_1e21_V_per_m2": 3.21, "asymmetry": 0.2, "isotope": "2H", "quadrupole_coupling_size_MHz": 0.222, "highest_NQR_line_MHz": 0.178}, "H14": {"Vzz_1e21_V_per_m2": 3.23, "asymmetry": 0.22, "isotope": "2H", "quadrupole_coupling_size_MHz": 0.223, "highest_NQR_line_MHz": 0.179}, "H15": {"Vzz_1e21_V_per_m2": 3.13, "asymmetry": 0.21, "isotope": "2H", "quadrupole_coupling_size_MHz": 0.216, "highest_NQR_line_MHz": 0.173}, "H16": {"Vzz_1e21_V_per_m2": 3.14, "asymmetry": 0.2, "isotope": "2H", "quadrupole_coupling_size_MHz": 0.217, "highest_NQR_line_MHz": 0.174}, "H17": {"Vzz_1e21_V_per_m2": 2.77, "asymmetry": 0.03, "isotope": "2H", "quadrupole_coupling_size_MHz": 0.191, "highest_NQR_line_MHz": 0.145}, "O1": {"Vzz_1e21_V_per_m2": 12.2, "asymmetry": 0.01, "isotope": "17O", "quadrupole_coupling_size_MHz": 7.58, "highest_NQR_line_MHz": 2.27}, "O2": {"Vzz_1e21_V_per_m2": 12.6, "asymmetry": 0.04, "isotope": "17O", "quadrupole_coupling_size_MHz": 7.77, "highest_NQR_line_MHz": 2.33}, "O3": {"Vzz_1e21_V_per_m2": 12.2, "asymmetry": 0.02, "isotope": "17O", "quadrupole_coupling_size_MHz": 7.54, "highest_NQR_line_MHz": 2.26}, "O4": {"Vzz_1e21_V_per_m2": 12.3, "asymmetry": 0.04, "isotope": "17O", "quadrupole_coupling_size_MHz": 7.62, "highest_NQR_line_MHz": 2.28}, "O5": {"Vzz_1e21_V_per_m2": 12.4, "asymmetry": 0.08, "isotope": "17O", "quadrupole_coupling_size_MHz": 7.67, "highest_NQR_line_MHz": 2.3}, "O6": {"Vzz_1e21_V_per_m2": 12.2, "asymmetry": 0.05, "isotope": "17O", "quadrupole_coupling_size_MHz": 7.56, "highest_NQR_line_MHz": 2.27}, "N1": {"Vzz_1e21_V_per_m2": -8.24, "asymmetry": 0.35, "Vzz_axis": "at 77° to the line to its nearest atom, an H", "isotope": "14N", "quadrupole_coupling_size_MHz": 4.07, "highest_NQR_line_MHz": 3.41}, "N2": {"Vzz_1e21_V_per_m2": -7.91, "asymmetry": 0.38, "Vzz_axis": "at 85° to the line to its nearest atom, an H", "isotope": "14N", "quadrupole_coupling_size_MHz": 3.91, "highest_NQR_line_MHz": 3.3}, "N3": {"Vzz_1e21_V_per_m2": -7.92, "asymmetry": 0.39, "Vzz_axis": "at 85° to the line to its nearest atom, an H", "isotope": "14N", "quadrupole_coupling_size_MHz": 3.92, "highest_NQR_line_MHz": 3.31}, "N4": {"Vzz_1e21_V_per_m2": -8.06, "asymmetry": 0.39, "Vzz_axis": "at 84° to the line to its nearest atom, an H", "isotope": "14N", "quadrupole_coupling_size_MHz": 3.99, "highest_NQR_line_MHz": 3.38}, "N5": {"Vzz_1e21_V_per_m2": -8.14, "asymmetry": 0.37, "Vzz_axis": "at 89° to the line to its nearest atom, an H", "isotope": "14N", "quadrupole_coupling_size_MHz": 4.02, "highest_NQR_line_MHz": 3.39}, "N6": {"Vzz_1e21_V_per_m2": -7.75, "asymmetry": 0.42, "Vzz_axis": "at 83° to the line to its nearest atom, an H", "isotope": "14N", "quadrupole_coupling_size_MHz": 3.83, "highest_NQR_line_MHz": 3.27}, "S1": {"Vzz_1e21_V_per_m2": -1.65, "asymmetry": 0.57, "isotope": "33S", "quadrupole_coupling_size_MHz": 2.78, "highest_NQR_line_MHz": 1.46}, "S2": {"Vzz_1e21_V_per_m2": -1.63, "asymmetry": 0.07, "isotope": "33S", "quadrupole_coupling_size_MHz": 2.74, "highest_NQR_line_MHz": 1.37}}}, "structure": {"cell": {"a": 7.401, "b": 9.694, "c": 9.832, "alpha": 76.35, "beta": 82.81, "gamma": 87.52}, "sites": [["C", "2i", 0.0016, 0.3877, 0.1211], ["C", "2i", 0.0131, 0.2672, 0.2472], ["C", "2i", 0.0487, 0.7039, 0.2215], ["C", "2i", 0.1619, 0.448, 0.0455], ["C", "2i", 0.1643, 0.5591, 0.9262], ["C", "2i", 0.3439, 0.6173, 0.853], ["C", "2i", 0.4908, 0.1052, 0.6228], ["H", "2i", 0.0741, 0.4558, 0.6313], ["H", "2i", 0.105, 0.7385, 0.6737], ["H", "2i", 0.1028, 0.1676, 0.9177], ["H", "2i", 0.1354, 0.2743, 0.2966], ["H", "2i", 0.1601, 0.5419, 0.3559], ["H", "2i", 0.2255, 0.2933, 0.7911], ["H", "2i", 0.2058, 0.8323, 0.0658], ["H", "2i", 0.2182, 0.1152, 0.6059], ["H", "2i", 0.2332, 0.8843, 0.3913], ["H", "2i", 0.2892, 0.4059, 0.0826], ["H", "2i", 0.3265, 0.714, 0.1876], ["H", "2i", 0.3365, 0.729, 0.7993], ["H", "2i", 0.3397, 0.7407, 0.4967], ["H", "2i", 0.3513, 0.2449, 0.4837], ["H", "2i", 0.3532, 0.9637, 0.7827], ["H", "2i", 0.411, 0.0365, 0.2144], ["H", "2i", 0.4436, 0.606, 0.9279], ["O", "2i", 0.0182, 0.9911, 0.3355], ["O", "2i", 0.124, 0.9083, 0.8775], ["O", "2i", 0.2056, 0.0957, 0.1143], ["O", "2i", 0.3115, 0.5548, 0.6129], ["O", "2i", 0.382, 0.4081, 0.3341], ["O", "2i", 0.4533, 0.3766, 0.7873], ["N", "2i", 0.0436, 0.5996, 0.3399], ["N", "2i", 0.1049, 0.2439, 0.8274], ["N", "2i", 0.2067, 0.7595, 0.1583], ["N", "2i", 0.347, 0.84, 0.433], ["N", "2i", 0.3412, 0.1602, 0.5677], ["N", "2i", 0.4791, 0.9925, 0.7318], ["S", "2i", 0.0305, 0.0976, 0.2017], ["S", "2i", 0.4395, 0.5278, 0.7191]], "relaxed_in": "r²SCAN+rVV10", "starting_structure": "a measured one from the Crystallography Open Database"}, "ground_state": {"method": "r²SCAN+rVV10", "program": "dft", "energy_above_hull_meV_per_atom": 86, "magnetic_order": "none"}, "notes_on_the_results": {"notes": ["By Löwdin's projections, N1's p orbital along the axis of Vzz holds 1.70 electrons, and the two across it 1.28 each on average; N4's p orbital along the axis of Vzz holds 1.68 electrons, and the two across it 1.29 each on average; N5's p orbital along the axis of Vzz holds 1.68 electrons, and the two across it 1.29 each on average. These counts move charge from anions to cations, so they compare only between sites with like neighbours, and to about 0.03 electron. In our tests such counts followed large changes of a gradient, but not always those of about 10%."]}, "run_times": {"this_property": ["r²SCAN+rVV10 single point with electric field gradients (76 atoms, 60 k-points): 25 s on 16 vCPUs (AMD EPYC).", "r²SCAN+rVV10 single point (76 atoms, 60 k-points): 44 s on 16 vCPUs (AMD EPYC).", "Together these used 18 vCPU-minutes."]}}